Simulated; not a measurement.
{"formula": "Cd2OS", "space_group": "I-42d", "property": "pair of antisites", "of": {"defect": "O and S on each other's sites", "charge": 0}, "method": {"name": "r²SCAN supercell, relaxed in a fixed cell", "program": "dft", "known_error": "It wasn't checked against measurement; in our tests larger cells changed it by up to 0.52 eV, and may change it by more where the two atoms aren't neighbours or leave their sites."}, "notes": ["Two nearby atoms of unlike elements, from among O and S, were exchanged in a supercell of 64 atoms that repeats every 11.0 Å, and all atoms were relaxed in the fixed cell.", "Only the neutral defect was calculated, though in a crystal with a gap a charged one may cost less.", "The remaining notes are on the crystal's structure and ground state.", "The gap of an oxide of Zn, Cd, In or tetravalent Sn in r²SCAN is often half the real one."], "values": {"energy_to_exchange_two_nearby_atoms_eV": 0.32}, "structure": {"cell": {"a": 5.477, "c": 10.806}, "sites": [["Cd", "8d", 0.1973, 0.25, 0.125], ["O", "4a", 0, 0, 0], ["S", "4b", 0, 0, 0.5]], "relaxed_in": "r²SCAN", "starting_structure": "a calculated one from the Alexandria database"}, "ground_state": {"method": "r²SCAN", "program": "dft", "energy_above_hull_meV_per_atom": 72, "magnetic_order": "none"}, "notes_on_the_results": {"notes": ["The cheapest pair is O–S (3.87 Å), whose exchange takes 0.32 eV.", "The mean distance to the atoms that were nearest to each site goes from 2.21 to 2.50 Å with S on O's site (4 Cd) and from 2.54 to 2.24 Å with O on S's site (4 Cd). The distances that shorten by 0.4 Å or more, to under 3.6 Å, are 2 Cd–Cd from 4.07 to 3.58 Å.", "The crystal's gap in r²SCAN is 0.65 eV, and the swap leaves no level deep in it, and no free electrons or holes.", "A learned potential (PET-OMat) gave DFT its first guesses, and found no other low minimum by pushing the atoms around this pair, leaving aside any in which it goes back. Also relaxed: O–S (3.85 Å), at the same energy. The relaxation kept any symmetry that the pair has, which may be all that stops its atoms from going back."]}, "run_times": {"this_property": ["The learned potential PET-OMat, relaxations of a supercell with an antisite pair (64 atoms, 2 defect positions): 47 s on 16 vCPUs (AMD EPYC).", "r²SCAN relaxation in a fixed cell, 3 runs (64 atoms, 16 k-points, 4 steps): 33 s to 1.9 min each on 16 vCPUs, summing to 4.1 min.", "r²SCAN single point, 6 runs (64 atoms): from 45 s (32 k-points) to 3.3 min (16 k-points, spin-polarised) on 16 vCPUs, summing to 16 min.", "r²SCAN single point (8 atoms, 128 k-points): 13 s on 4 vCPUs (Intel Xeon Platinum 8488C).", "Together these used 5.5 vCPU-hours.", "Its runs, timed or not, include those on the perfect crystal."]}}